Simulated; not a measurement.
{"material": "PtAl₂ on InP(001)", "family": "metallic compounds on III–V and II–VI semiconductors", "design": {"semiconductor": "InP", "face": "(001)", "contact": "PtAl2"}, "name": "PtAl₂ on InP(001)", "semiconductor": "InP", "semiconductor_face": "(001)", "contact": "PtAl2", "contact_structure": "relaxed from COD 9009032", "contact_space_group": "Fm-3m", "spin": "none, so any magnetic order is left out", "terminating_element": null, "segregated_element": null, "method": "Periodic cells of alternating semiconductor and contact, each with two interfaces and its own orientation of the contact, which takes the strain. The learned potential PET-MAD chose each cell's endings and arrangement. Our DFT code then relaxed all but the semiconductor's middle in r²SCAN (PAW, 480 eV). A barrier joins r²SCAN's Fermi level to the bulk's HSE06 band edges through the electrostatic potential in that middle, with spin–orbit coupling in the valence edge. It and the interface energy are means of the cell's two interfaces. The interface energy is against the bulk semiconductor and the strained contact, whose strain energy is the learned potential's, at the chemical potentials given, which are in the middle of any range that is left free, and against the pure element for any added atoms. That with no reservoir has each cell at the potentials that favour it least, of those that the two crystals allow. A relaxation has settled once its forces are under 0.12 eV/Å and the next step promises under 0.03 eV, or once they are under 0.35 eV/Å and two steps have gained under 0.03 eV.", "check_against_measurements": {"summary": "This method failed its comparison with measurements on such contacts. Against 47 published barriers of cleanly laid contacts on III–V crystals, nearly all pure metals and two on an antimony-covered face, it was 0.30 eV off (root mean square), and 0.19 eV too low on average. The difference between two contacts on one crystal was 0.22 eV off, which is worse than the 0.17 eV of predicting none, though the difference between two semiconductors under one metal did beat that. These compounds, the ordered alloys and interface energies are unchecked. So these values are this method's, and aren't known to be a real contact's.", "properties": {}}, "notes": ["every interface is clean and at 0 K; the search lets the outer 3 to 4 Å of each crystal mix, which for a reactive metal can take up most or all of the contact, as that may be only 11 Å thick", "the search is short and can miss the lowest arrangement, and the barriers have no image lowering or band bending", "the k-mesh is shifted to leave out the zone's centre, so states at a band's very edge aren't sampled; a negative barrier means that the Fermi level lies in the band, and its size is rough", "VASP supplied the band edges' small steps from the k-mesh to the true extrema, and the spin–orbit shift"], "caution": "Some of these results are doubtful; see the notes after them.", "electron_barrier_eV": 0.55, "hole_barrier_eV": 0.78, "hse06_band_gap_eV": 1.34, "interface_energy_J_per_m2": 0.76, "interface_energy_with_no_reservoir_J_per_m2": 1.3, "values_are": "means over the cells", "cells_without_a_result": 0, "barrier_standard_error_eV": 0.16, "barrier_standard_error_is": "from these cells' scatter", "chemical_potentials_against_the_elements_eV": {"In": -0.38, "P": -0.38, "Pt": -1.45, "Al": -0.73}, "cells": [{"contact_face": "(100)", "contact_strains_percent": [-0.0, -0.0], "area_angstrom2": 69.7, "formula": "Al32In32P36Pt20", "electron_barrier_eV": 0.4, "hole_barrier_eV": 0.94, "interface_energy_J_per_m2": 0.54, "k_mesh": [4, 4, 1], "largest_force_eV_per_angstrom": 0.041, "relaxation_settled": true, "thickest_mixed_layer_angstrom": 0.0, "contact_atoms": 52, "contact_atoms_over_3.6_angstrom_from_the_semiconductors": 36, "structure_from_the_learned_potential": {"lattice_angstrom": [[8.349, 0.0, 0.0], [0.0, 8.349, 0.0], [2.091, -2.09, 37.738]], "species": ["Pt", "Pt", "Pt", "Pt", "Al", "Al", "Al", "Al", "Al", "Al", "Al", "Al", "Pt", "Pt", "Pt", "Pt", "P", "P", "P", "P", "In", "In", "In", "In", "P", "P", "P", "P", "In", "In", "In", "In", "P", "P", "P", "P", "In", "In", "In", "In", "P", "P", "P", "P", "In", "In", "In", "In", "P", "P", "P", "P", "In", "In", "In", "In", "P", "P", "P", "P", "In", "In", "In", "In", "P", "P", "P", "P", "In", "In", "In", "In", "P", "P", "P", "P", "In", "In", "In", "In", "P", "P", "P", "P", "Pt", "Pt", "Pt", "Pt", "Al", "Al", "Al", "Al", "Al", "Al", "Al", "Al", "Pt", "Pt", "Pt", "Pt", "Al", "Al", "Al", "Al", "Al", "Al", "Al", "Al", "Pt", "Pt", "Pt", "Pt", "Al", "Al", "Al", "Al", "Al", "Al", "Al", "Al"], "cartesian_positions_angstrom": [[2.08, 6.26, -15.888], [6.255, 2.086, -15.888], [6.255, 6.26, -15.888], [2.08, 2.086, -15.888], [8.341, 2.086, -14.436], [4.166, 6.261, -14.436], [4.166, 2.086, -14.436], [8.341, 6.261, -14.436], [2.081, 8.349, -14.399], [6.256, 4.175, -14.399], [2.081, 4.175, -14.399], [6.256, 8.349, -14.399], [4.17, 8.347, -12.978], [4.17, 4.172, -12.978], [8.344, 4.172, -12.978], [8.344, 8.347, -12.978], [4.173, 2.086, -11.85], [4.173, 6.261, -11.85], [8.347, 6.261, -11.85], [8.347, 2.086, -11.85], [2.086, 6.256, -10.356], [6.26, 6.256, -10.356], [2.086, 2.082, -10.356], [6.26, 2.082, -10.356], [6.263, 4.17, -8.854], [2.089, 8.345, -8.855], [2.089, 4.17, -8.855], [6.263, 8.345, -8.855], [4.175, 4.174, -7.388], [4.175, 8.349, -7.388], [0.001, 4.174, -7.388], [0.001, 8.349, -7.388], [4.175, 6.261, -5.9], [4.175, 2.086, -5.9], [0.001, 6.261, -5.9], [0.001, 2.086, -5.9], [6.262, 2.087, -4.428], [6.262, 6.262, -4.428], [2.087, 2.087, -4.428], [2.087, 6.262, -4.428], [6.262, 4.174, -2.952], [6.262, 0.0, -2.952], [2.087, 4.174, -2.952], [2.087, 0.0, -2.952], [0.0, 8.349, -1.476], [0.0, 4.174, -1.476], [4.174, 8.349, -1.476], [4.174, 4.174, -1.476], [0.0, 2.087, 0.0], [0.0, 6.262, 0.0], [4.174, 2.087, 0.0], [4.174, 6.262, 0.0], [2.087, 6.262, 1.476], [2.087, 2.087, 1.476], [6.262, 6.262, 1.476], [6.262, 2.087, 1.476], [2.087, 0.0, 2.952], [2.087, 4.174, 2.952], [6.262, 0.0, 2.952], [6.262, 4.174, 2.952], [4.174, 4.174, 4.428], [4.174, 8.349, 4.428], [0.0, 4.174, 4.428], [0.0, 0.0, 4.428], [4.175, 6.261, 5.9], [4.175, 2.086, 5.9], [0.0, 6.261, 5.9], [0.0, 2.086, 5.9], [6.261, 2.088, 7.388], [6.261, 6.262, 7.388], [2.086, 2.088, 7.388], [2.086, 6.262, 7.388], [6.262, -0.001, 8.854], [6.262, 4.174, 8.854], [2.088, 4.174, 8.854], [2.088, 8.348, 8.853], [0.001, 4.178, 10.357], [0.001, 0.004, 10.357], [4.175, 0.003, 10.357], [4.175, 4.178, 10.357], [8.342, 2.09, 11.855], [4.167, 6.265, 11.855], [8.342, 6.265, 11.855], [4.167, 2.09, 11.855], [6.254, 6.253, 12.985], [2.079, 6.253, 12.985], [2.079, 2.078, 12.985], [6.254, 2.078, 12.985], [2.082, 8.341, 14.404], [6.257, 4.166, 14.404], [6.257, 8.341, 14.404], [2.082, 4.166, 14.404], [8.342, 6.251, 14.444], [4.167, 2.077, 14.444], [4.167, 6.251, 14.444], [8.342, 2.076, 14.444], [4.17, 8.339, 15.897], [8.345, 4.164, 15.897], [8.345, 8.339, 15.898], [4.171, 4.164, 15.898], [4.171, 2.078, 17.388], [4.171, 6.253, 17.388], [8.346, 2.078, 17.388], [8.346, 6.253, 17.388], [6.257, 8.341, 17.396], [6.257, 4.166, 17.396], [2.083, 8.341, 17.396], [2.083, 4.166, 17.396], [2.084, 6.253, 18.874], [2.084, 2.079, 18.874], [6.258, 6.253, 18.874], [6.258, 2.079, 18.874], [2.085, 8.342, 20.356], [2.085, 4.167, 20.356], [6.259, 8.342, 20.356], [6.259, 4.167, 20.356], [4.171, 6.257, 20.349], [4.171, 2.083, 20.349], [8.345, 6.257, 20.349], [8.345, 2.083, 20.349]]}, "structure_relaxed_in_r2scan": {"lattice_angstrom": [[8.349, 0.0, 0.0], [0.0, 8.349, 0.0], [2.087, -2.094, 37.738]], "species": ["Pt", "Pt", "Pt", "Pt", "Al", "Al", "Al", "Al", "Al", "Al", "Al", "Al", "Pt", "Pt", "Pt", "Pt", "P", "P", "P", "P", "In", "In", "In", "In", "P", "P", "P", "P", "In", "In", "In", "In", "P", "P", "P", "P", "In", "In", "In", "In", "P", "P", "P", "P", "In", "In", "In", "In", "P", "P", "P", "P", "In", "In", "In", "In", "P", "P", "P", "P", "In", "In", "In", "In", "P", "P", "P", "P", "In", "In", "In", "In", "P", "P", "P", "P", "In", "In", "In", "In", "P", "P", "P", "P", "Pt", "Pt", "Pt", "Pt", "Al", "Al", "Al", "Al", "Al", "Al", "Al", "Al", "Pt", "Pt", "Pt", "Pt", "Al", "Al", "Al", "Al", "Al", "Al", "Al", "Al", "Pt", "Pt", "Pt", "Pt", "Al", "Al", "Al", "Al", "Al", "Al", "Al", "Al"], "cartesian_positions_angstrom": [[2.081, 6.26, -15.883], [6.255, 2.085, -15.883], [6.255, 6.26, -15.883], [2.081, 2.085, -15.883], [8.343, 2.086, -14.446], [4.168, 6.26, -14.446], [4.168, 2.086, -14.446], [8.343, 6.26, -14.446], [2.083, 8.347, -14.407], [6.257, 4.173, -14.407], [2.083, 4.173, -14.407], [6.257, 8.347, -14.407], [4.171, 8.347, -12.968], [4.171, 4.173, -12.968], [8.345, 4.173, -12.968], [8.345, 8.347, -12.968], [4.174, 2.086, -11.842], [4.174, 6.26, -11.842], [8.348, 6.26, -11.842], [8.348, 2.086, -11.842], [2.087, 6.26, -10.357], [6.261, 6.26, -10.357], [2.087, 2.085, -10.357], [6.261, 2.085, -10.357], [6.262, 4.172, -8.869], [2.087, 8.347, -8.869], [2.087, 4.172, -8.869], [6.262, 8.347, -8.869], [4.175, 4.174, -7.388], [4.175, 8.348, -7.388], [0.0, 4.174, -7.388], [0.0, 8.348, -7.388], [4.174, 6.261, -5.908], [4.174, 2.087, -5.908], [-0.0, 6.261, -5.908], [-0.0, 2.087, -5.908], [6.262, 2.087, -4.428], [6.262, 6.262, -4.428], [2.087, 2.087, -4.428], [2.087, 6.262, -4.428], [6.262, 4.174, -2.952], [6.262, 0.0, -2.952], [2.087, 4.174, -2.952], [2.087, 0.0, -2.952], [0.0, 8.349, -1.476], [0.0, 4.174, -1.476], [4.174, 8.349, -1.476], [4.174, 4.174, -1.476], [0.0, 2.087, 0.0], [0.0, 6.262, 0.0], [4.174, 2.087, 0.0], [4.174, 6.262, 0.0], [2.087, 6.262, 1.476], [2.087, 2.087, 1.476], [6.262, 6.262, 1.476], [6.262, 2.087, 1.476], [2.087, 0.0, 2.952], [2.087, 4.174, 2.952], [6.262, 0.0, 2.952], [6.262, 4.174, 2.952], [4.174, 4.174, 4.428], [4.174, 8.349, 4.428], [0.0, 4.174, 4.428], [0.0, 0.0, 4.428], [4.172, 6.262, 5.909], [4.172, 2.087, 5.909], [-0.002, 6.262, 5.909], [-0.002, 2.087, 5.909], [6.259, 2.088, 7.388], [6.259, 6.262, 7.388], [2.085, 2.088, 7.388], [2.085, 6.262, 7.388], [6.258, 0.0, 8.87], [6.258, 4.175, 8.87], [2.083, 4.175, 8.87], [2.083, 8.349, 8.87], [-0.004, 4.176, 10.359], [-0.004, 0.002, 10.359], [4.17, 0.002, 10.359], [4.17, 4.176, 10.359], [8.342, 2.089, 11.844], [4.167, 6.263, 11.844], [8.342, 6.263, 11.844], [4.167, 2.089, 11.844], [6.255, 6.256, 12.97], [2.08, 6.256, 12.97], [2.08, 2.082, 12.97], [6.255, 2.082, 12.97], [2.08, 8.343, 14.409], [6.254, 4.168, 14.409], [6.254, 8.343, 14.409], [2.08, 4.168, 14.409], [8.342, 6.253, 14.448], [4.167, 2.078, 14.448], [4.167, 6.253, 14.448], [8.342, 2.078, 14.448], [4.167, 8.34, 15.885], [8.342, 4.165, 15.885], [8.342, 8.34, 15.885], [4.167, 4.165, 15.885], [4.167, 2.079, 17.373], [4.167, 6.253, 17.373], [8.342, 2.079, 17.373], [8.342, 6.253, 17.373], [6.254, 8.34, 17.383], [6.254, 4.166, 17.383], [2.08, 8.34, 17.383], [2.08, 4.166, 17.383], [2.08, 6.253, 18.871], [2.08, 2.078, 18.871], [6.255, 6.253, 18.871], [6.255, 2.078, 18.871], [2.081, 8.34, 20.368], [2.081, 4.166, 20.368], [6.255, 8.34, 20.368], [6.255, 4.166, 20.368], [4.167, 6.254, 20.358], [4.167, 2.079, 20.358], [8.342, 6.254, 20.358], [8.342, 2.079, 20.358]]}}, {"contact_face": "(100)", "contact_strains_percent": [-0.0, -0.0], "area_angstrom2": 87.1, "formula": "Al50In40P43Pt24", "electron_barrier_eV": 0.71, "hole_barrier_eV": 0.63, "interface_energy_J_per_m2": 0.97, "rough_electron_barriers_at_the_semiconductors_upper_and_lower_faces_from_the_field_in_its_middle_eV": [0.83, 0.59], "k_mesh": [4, 4, 1], "largest_force_eV_per_angstrom": 0.074, "relaxation_settled": true, "thickest_mixed_layer_angstrom": 0.2, "contact_atoms": 74, "contact_atoms_over_3.6_angstrom_from_the_semiconductors": 50, "structure_from_the_learned_potential": {"lattice_angstrom": [[4.174, 8.349, 0.0], [-8.349, 4.174, 0.0], [1.178, 0.617, 39.418]], "species": ["Pt", "Pt", "Pt", "Pt", "Pt", "Al", "Al", "Al", "Al", "Al", "Al", "Al", "Al", "Al", "Al", "P", "Pt", "Pt", "Pt", "Pt", "P", "P", "In", "In", "In", "In", "In", "P", "P", "P", "P", "P", "In", "In", "In", "In", "In", "P", "P", "P", "P", "P", "In", "In", "In", "In", "In", "P", "P", "P", "P", "P", "In", "In", "In", "In", "In", "P", "P", "P", "P", "P", "In", "In", "In", "In", "In", "P", "P", "P", "P", "P", "In", "In", "In", "In", "In", "P", "P", "P", "P", "P", "In", "In", "In", "In", "In", "P", "P", "P", "P", "P", "In", "In", "In", "In", "In", "P", "P", "P", "P", "P", "Al", "Al", "Al", "Al", "Al", "Al", "Al", "Al", "Al", "Al", "Pt", "Pt", "Pt", "Pt", "Pt", "Al", "Al", "Al", "Al", "Al", "Al", "Al", "Al", "Al", "Al", "Pt", "Pt", "Pt", "Pt", "Pt", "Al", "Al", "Al", "Al", "Al", "Al", "Al", "Al", "Al", "Al", "Pt", "Pt", "Pt", "Pt", "Pt", "Al", "Al", "Al", "Al", "Al", "Al", "Al", "Al", "Al", "Al"], "cartesian_positions_angstrom": [[-7.382, 5.669, -15.336], [-0.849, 10.633, -15.311], [-1.591, 4.786, -15.295], [1.718, 7.32, -15.3], [-4.103, 8.172, -15.268], [3.398, 8.612, -13.946], [-3.321, 3.586, -13.927], [0.441, 9.004, -13.862], [-2.834, 6.497, -13.836], [0.084, 6.024, -13.83], [-0.278, 3.134, -13.814], [-5.372, 9.835, -13.794], [-5.705, 6.869, -13.738], [-2.512, 9.477, -13.694], [-6.184, 4.0, -13.719], [-1.136, 7.682, -12.508], [-2.081, 1.926, -12.491], [1.357, 4.417, -12.394], [-3.836, 11.193, -12.339], [-4.384, 5.233, -12.327], [-0.113, 0.969, -11.566], [-4.004, 2.964, -11.511], [2.532, 6.266, -10.575], [-2.621, 6.306, -10.544], [-6.196, 6.208, -10.523], [-2.105, 10.476, -10.41], [-2.077, 2.087, -9.799], [-6.255, 8.352, -9.014], [-2.144, 8.33, -8.959], [-6.243, 4.203, -8.829], [2.039, 8.151, -8.789], [-1.994, 4.372, -8.797], [-0.093, 8.284, -7.395], [-4.154, 4.201, -7.373], [-4.197, 8.352, -7.435], [0.018, -0.02, -7.368], [0.098, 4.216, -7.382], [-4.174, 2.066, -5.937], [-4.174, 6.29, -5.901], [-4.177, 10.409, -5.902], [0.003, 2.099, -5.921], [0.003, 6.255, -5.865], [2.087, 6.262, -4.428], [-2.087, 2.087, -4.428], [-2.087, 6.262, -4.428], [-2.087, 10.436, -4.428], [-6.262, 6.262, -4.428], [2.087, 8.349, -2.952], [-2.087, 4.174, -2.952], [-2.087, 8.349, -2.952], [-6.262, 4.174, -2.952], [2.087, 4.174, -2.952], [-4.174, 8.349, -1.476], [0.0, 0.0, -1.476], [0.0, 4.174, -1.476], [0.0, 8.349, -1.476], [-4.174, 4.174, -1.476], [-4.174, 10.436, 0.0], [0.0, 2.087, 0.0], [0.0, 6.262, 0.0], [-4.174, 2.087, 0.0], [-4.174, 6.262, 0.0], [-2.087, 6.262, 1.476], [-2.087, 10.436, 1.476], [-6.262, 6.262, 1.476], [2.087, 6.262, 1.476], [-2.087, 2.087, 1.476], [-2.087, 8.349, 2.952], [-6.262, 4.174, 2.952], [2.087, 4.174, 2.952], [2.087, 8.349, 2.952], [-2.087, 4.174, 2.952], [0.0, 4.174, 4.428], [0.0, 8.349, 4.428], [-4.174, 4.174, 4.428], [-4.174, 8.349, 4.428], [0.0, 0.0, 4.428], [0.09, 6.25, 5.88], [-4.265, 2.097, 5.879], [-4.173, 6.26, 5.907], [-4.174, 10.436, 5.918], [0.0, 2.089, 5.906], [-6.262, 6.263, 7.415], [2.131, 6.244, 7.465], [-2.169, 2.077, 7.296], [-2.006, 6.273, 7.3], [-2.133, 10.454, 7.466], [-2.089, 4.173, 8.744], [1.986, 8.396, 8.812], [-1.981, 8.304, 8.815], [-6.322, 4.191, 8.986], [-6.203, 8.333, 8.987], [-0.165, 0.732, 10.205], [-4.009, 7.623, 10.204], [-4.117, 4.707, 10.242], [-0.064, 3.648, 10.242], [0.006, 8.354, 10.619], [-3.801, 3.016, 12.326], [-0.389, 5.326, 12.329], [3.045, 7.953, 12.427], [-3.055, 8.742, 12.428], [-6.27, 6.261, 12.498], [1.252, 6.642, 13.708], [-1.258, 10.055, 13.71], [-1.715, 7.102, 13.721], [-2.464, 1.247, 13.724], [-2.092, 4.172, 13.777], [-5.015, 4.613, 13.831], [0.834, 3.736, 13.834], [-4.175, 10.436, 13.841], [-4.639, 7.507, 13.86], [-7.893, 5.014, 13.863], [-0.002, 8.348, 15.07], [-3.314, 5.843, 15.21], [-0.867, 2.506, 15.214], [2.476, 5.04, 15.23], [-2.479, 11.66, 15.233], [-1.647, 7.116, 16.673], [1.64, 9.582, 16.676], [1.218, 6.719, 16.684], [-1.227, 9.978, 16.684], [-4.597, 7.516, 16.708], [0.415, 0.834, 16.71], [0.826, 3.752, 16.714], [-5.005, 4.6, 16.715], [-2.093, 4.175, 16.717], [-4.178, 10.438, 16.724], [2.906, 7.936, 18.197], [-3.764, 2.91, 18.196], [-6.266, 6.262, 18.208], [-0.423, 5.437, 18.196], [-2.917, 8.761, 18.194], [1.654, 9.597, 19.671], [-5.009, 4.589, 19.67], [0.824, 3.762, 19.671], [-1.674, 7.097, 19.665], [-4.18, 10.436, 19.662], [1.247, 6.682, 19.669], [-1.259, 10.018, 19.669], [0.405, 0.839, 19.666], [-2.092, 4.172, 19.665], [-4.592, 7.516, 19.669], [-0.848, 2.503, 21.152], [-3.335, 5.847, 21.148], [2.502, 5.013, 21.146], [-0.015, 8.339, 21.157], [-2.518, 11.689, 21.144], [-2.118, 4.157, 22.628], [-4.557, 7.544, 22.628], [1.241, 6.674, 22.636], [-1.294, 9.997, 22.627], [0.418, 0.847, 22.62], [1.643, 9.608, 22.627], [-5.017, 4.593, 22.619], [0.837, 3.751, 22.622], [-1.674, 7.092, 22.655], [-4.189, 10.447, 22.638]]}, "structure_relaxed_in_r2scan": {"lattice_angstrom": [[4.174, 8.349, 0.0], [-8.349, 4.174, 0.0], [1.17, 0.588, 39.425]], "species": ["Pt", "Pt", "Pt", "Pt", "Pt", "Al", "Al", "Al", "Al", "Al", "Al", "Al", "Al", "Al", "Al", "P", "Pt", "Pt", "Pt", "Pt", "P", "P", "In", "In", "In", "In", "In", "P", "P", "P", "P", "P", "In", "In", "In", "In", "In", "P", "P", "P", "P", "P", "In", "In", "In", "In", "In", "P", "P", "P", "P", "P", "In", "In", "In", "In", "In", "P", "P", "P", "P", "P", "In", "In", "In", "In", "In", "P", "P", "P", "P", "P", "In", "In", "In", "In", "In", "P", "P", "P", "P", "P", "In", "In", "In", "In", "In", "P", "P", "P", "P", "P", "In", "In", "In", "In", "In", "P", "P", "P", "P", "P", "Al", "Al", "Al", "Al", "Al", "Al", "Al", "Al", "Al", "Al", "Pt", "Pt", "Pt", "Pt", "Pt", "Al", "Al", "Al", "Al", "Al", "Al", "Al", "Al", "Al", "Al", "Pt", "Pt", "Pt", "Pt", "Pt", "Al", "Al", "Al", "Al", "Al", "Al", "Al", "Al", "Al", "Al", "Pt", "Pt", "Pt", "Pt", "Pt", "Al", "Al", "Al", "Al", "Al", "Al", "Al", "Al", "Al", "Al"], "cartesian_positions_angstrom": [[-7.382, 5.696, -15.349], [-0.854, 10.641, -15.327], [-1.601, 4.794, -15.283], [1.738, 7.34, -15.301], [-4.126, 8.193, -15.27], [3.409, 8.652, -13.942], [-3.326, 3.573, -13.927], [0.435, 9.018, -13.871], [-2.863, 6.501, -13.842], [0.086, 6.037, -13.842], [-0.28, 3.157, -13.814], [-5.365, 9.857, -13.767], [-5.705, 6.851, -13.719], [-2.524, 9.496, -13.696], [-6.196, 4.0, -13.757], [-1.163, 7.679, -12.546], [-2.07, 1.924, -12.485], [1.359, 4.426, -12.42], [-3.835, 11.227, -12.35], [-4.386, 5.198, -12.355], [-0.171, 0.959, -11.47], [-3.947, 2.943, -11.443], [2.54, 6.244, -10.57], [-2.639, 6.28, -10.533], [-6.22, 6.213, -10.553], [-2.081, 10.465, -10.43], [-2.074, 2.069, -9.755], [-6.246, 8.334, -9.013], [-2.146, 8.325, -8.973], [-6.238, 4.2, -8.858], [2.018, 8.123, -8.772], [-1.976, 4.368, -8.785], [-0.111, 8.277, -7.382], [-4.153, 4.2, -7.374], [-4.189, 8.35, -7.433], [0.022, -0.029, -7.372], [0.117, 4.214, -7.373], [-4.177, 2.066, -5.944], [-4.175, 6.288, -5.907], [-4.177, 10.407, -5.906], [0.004, 2.091, -5.929], [0.002, 6.251, -5.863], [2.087, 6.262, -4.428], [-2.087, 2.087, -4.428], [-2.087, 6.262, -4.428], [-2.087, 10.436, -4.428], [-6.262, 6.262, -4.428], [2.087, 8.349, -2.952], [-2.087, 4.174, -2.952], [-2.087, 8.349, -2.952], [-6.262, 4.174, -2.952], [2.087, 4.174, -2.952], [-4.174, 8.349, -1.476], [0.0, 0.0, -1.476], [0.0, 4.174, -1.476], [0.0, 8.349, -1.476], [-4.174, 4.174, -1.476], [-4.174, 10.436, 0.0], [0.0, 2.087, 0.0], [0.0, 6.262, 0.0], [-4.174, 2.087, 0.0], [-4.174, 6.262, 0.0], [-2.087, 6.262, 1.476], [-2.087, 10.436, 1.476], [-6.262, 6.262, 1.476], [2.087, 6.262, 1.476], [-2.087, 2.087, 1.476], [-2.087, 8.349, 2.952], [-6.262, 4.174, 2.952], [2.087, 4.174, 2.952], [2.087, 8.349, 2.952], [-2.087, 4.174, 2.952], [0.0, 4.174, 4.428], [0.0, 8.349, 4.428], [-4.174, 4.174, 4.428], [-4.174, 8.349, 4.428], [0.0, 0.0, 4.428], [0.09, 6.252, 5.875], [-4.265, 2.098, 5.875], [-4.176, 6.264, 5.913], [-4.174, 10.436, 5.92], [0.001, 2.086, 5.913], [-6.262, 6.264, 7.424], [2.128, 6.23, 7.445], [-2.174, 2.084, 7.283], [-2.001, 6.267, 7.283], [-2.127, 10.471, 7.446], [-2.09, 4.176, 8.736], [1.985, 8.387, 8.798], [-1.982, 8.314, 8.798], [-6.324, 4.181, 8.991], [-6.2, 8.346, 8.992], [-0.169, 0.747, 10.188], [-4.003, 7.609, 10.188], [-4.112, 4.724, 10.219], [-0.067, 3.631, 10.218], [0.001, 8.34, 10.515], [-3.799, 3.013, 12.348], [-0.382, 5.346, 12.341], [3.04, 7.971, 12.444], [-3.034, 8.744, 12.442], [-6.254, 6.264, 12.508], [1.25, 6.659, 13.739], [-1.25, 10.046, 13.743], [-1.698, 7.108, 13.747], [-2.472, 1.25, 13.754], [-2.086, 4.176, 13.791], [-5.016, 4.616, 13.851], [0.841, 3.738, 13.847], [-4.182, 10.44, 13.845], [-4.627, 7.506, 13.88], [-7.89, 5.03, 13.879], [0.001, 8.353, 15.111], [-3.307, 5.846, 15.221], [-0.863, 2.509, 15.219], [2.478, 5.039, 15.229], [-2.485, 11.665, 15.237], [-1.643, 7.125, 16.683], [1.643, 9.581, 16.689], [1.231, 6.712, 16.692], [-1.23, 9.99, 16.696], [-4.607, 7.518, 16.715], [0.413, 0.839, 16.716], [0.832, 3.752, 16.721], [-5.0, 4.603, 16.717], [-2.093, 4.17, 16.721], [-4.178, 10.435, 16.723], [2.915, 7.933, 18.215], [-3.761, 2.917, 18.203], [-6.271, 6.256, 18.217], [-0.423, 5.439, 18.199], [-2.917, 8.765, 18.201], [1.65, 9.597, 19.672], [-5.01, 4.588, 19.677], [0.818, 3.759, 19.672], [-1.674, 7.099, 19.672], [-4.183, 10.425, 19.676], [1.24, 6.682, 19.672], [-1.246, 10.005, 19.666], [0.406, 0.84, 19.68], [-2.089, 4.172, 19.665], [-4.596, 7.518, 19.666], [-0.852, 2.508, 21.155], [-3.331, 5.848, 21.142], [2.486, 5.009, 21.15], [-0.011, 8.33, 21.171], [-2.516, 11.681, 21.141], [-2.141, 4.156, 22.645], [-4.559, 7.536, 22.63], [1.233, 6.663, 22.668], [-1.315, 9.98, 22.645], [0.418, 0.834, 22.632], [1.651, 9.596, 22.641], [-5.013, 4.592, 22.635], [0.824, 3.742, 22.637], [-1.67, 7.086, 22.678], [-4.196, 10.441, 22.641]]}}], "notes_on_the_results": {"notes": ["in cell 1 the two interfaces together are rich in the semiconductor's anions, as the search could choose among a face's endings and add atoms; a real contact with fewer to draw on could have another barrier", "the search could add or remove atoms at the chemical potentials given, as if from a reservoir, and the interface energy includes what that gained; had the two crystals been their only source, with pure elements left over, the same cells would give 1.30 J/m², or less if those elements reacted in turn"]}, "run_times": ["structure search with the learned potential PET-MAD, 2 runs (120 to 157 atoms): 625 to 1,332 s each on 16 vCPUs (AMD EPYC).", "r²SCAN relaxation in our DFT code, 2 runs (120 to 157 atoms): 61 to 112 s each on 16 vCPUs (AMD EPYC).", "r²SCAN single point in our DFT code (120 atoms): 318 s on 16 vCPUs (AMD EPYC).", "r²SCAN single point in our DFT code (157 atoms): 260 s on 16 vCPUs (AMD EPYC)."]}